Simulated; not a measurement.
{"formula": "PbZnNiO4", "space_group": "Imma", "property": "refractive index and optical absorption", "method": {"name": "r²SCAN+U by independent particles, moved to HSE06's gap, without excitons, local fields, phonons or spin–orbit coupling", "program": "dft", "known_error": "We have no test on magnets, and in our tests on 54 other crystals with direct gaps over 1.2 eV, it missed the refractive index measured below the gap by 3% on average."}, "notes": ["HSE06 can hold up moments and open a false gap in a compound that is really a metal, as many with one d electron or a mixed valence are.", "The onsets share the error of HSE06's gap. In our tests on 44 magnetic insulators of 3d metals, HSE06 missed the measured gap, mostly an edge of absorption, by 0.7 eV on average, and was usually too wide.", "The remaining notes are on the crystal's structure and ground state.", "In our tests on oxides of divalent Mn or Ni, the gap in r²SCAN with a U was mostly too narrow, by up to 1.8 eV.", "r²SCAN+U can choose the wrong magnetic order, or give one to a crystal that really has none."], "caution": "Some of these results are doubtful; see the notes after them.", "structure": {"cell": {"a": 6.086, "b": 6.424, "c": 8.646}, "sites": [["Pb", "4a", 0, 0, 0], ["Zn", "4e", 0, 0.25, 0.6363], ["Ni", "4c", 0.25, 0.25, 0.25], ["O", "8h", 0, 0.021, 0.2462], ["O", "8i", 0.2458, 0.25, 0.009]], "relaxed_in": "r²SCAN+U (U = 2.4 eV on Ni)", "starting_structure": "a calculated one from the Alexandria database"}, "values": {"refractive_index_at_long_wavelengths": 2.17, "electronic_permittivity": 4.72, "refractive_index_at_589_nm": 2.3, "refractive_index_at_589_nm_by_polarisation": {"along a": 2.27, "along b": 2.27, "along c": 2.35}, "birefringence_at_long_wavelengths": 0.09, "birefringence_at_589_nm": 0.084, "abbe_number": null, "onset_of_direct_absorption_at_1_per_μm_eV": 2.53, "onset_above_band_gap_eV": 1.02, "onset_of_direct_absorption_at_10_per_μm_eV": 3.22, "direct_absorption_at_589_nm_per_μm": 0.13, "efficiency_of_an_ideal_solar_cell_0.5_μm_thick_by_direct_absorption_percent": 8.7}, "ground_state": {"method": "r²SCAN+U", "program": "dft", "energy_above_hull_meV_per_atom": 13, "magnetic_order": "antiferromagnetic"}, "notes_on_the_results": {"notes": ["Every transition is moved up by 0.96 eV, which makes the least direct gap 1.51 eV, as in HSE06. That is also its band gap.", "The transition across r²SCAN+U's least direct gap is forbidden or nearly so: its Kane energy 2|p|²/m is under 0.01 eV. The first transition at that point whose mean Kane energy is 1 eV or more lies 1.03 eV higher.", "Direct absorption that is under 1 per μm, but can still matter in a thick piece, begins at the least direct gap of 1.51 eV.", "Some polarisation reaches 1 per μm at 2.49 eV, and at 2.79 eV all of them do, a spread of 0.30 eV. By axis, it is first reached at 2.49 eV along a, 2.63 eV along b and 2.79 eV along c.", "Up to 9 eV, the mean ε₂, smoothed by 0.1 eV, has a peak of 4.1 at 6.6 eV.", "Light of 589 nm lies above the direct gap, so the index there is the real part of a complex one, which we haven't tested and which can change fast with the wavelength. The mean index rises by 0.1653 from 656 to 486 nm, for an Abbe number of 7.9, which doesn't count, since the crystal absorbs at or near those wavelengths.", "Sunlight (AM1.5G) offers 28.6 mA/cm² above the band gap of 1.51 eV, of which a film 500 nm thick on a mirror, with no reflection at its front, absorbs 8.0. With only the radiative loss of a perfect absorber with that gap, a film's efficiency would be 8.7%. That is as uncertain as the absorption near the edge.", "The shift exceeds the gap that it corrects, so the strength of the absorption near the edge is uncertain. Where that absorption is strong, the index is uncertain too, even at long wavelengths. In a magnet one shift for all transitions is crude, and those within an ion's own shell, which colour many such crystals, are missing. If p, d or f levels of Pb form a band edge, spin–orbit coupling mixes them, which can brighten a weak or forbidden transition, though not one that parity forbids, and can shrink the spread between polarisations.", "The remaining notes are on the crystal's structure and ground state.", "The ground state's band edges weren't searched for again with spin–orbit coupling, so its gap with that may be too wide."]}, "run_times": {"this_property": ["HSE06 single point with band energies (28 atoms, 24 k-points, bands at 3 k-points, spin-polarised): 2.0 min on 16 vCPUs (Intel Xeon).", "r²SCAN+U single point with independent-particle optics (28 atoms, 108 k-points, 233 bands, k·p interpolation between the k-points, spin-polarised): 2.6 min on 16 vCPUs (Intel Xeon).", "r²SCAN+U single point with independent-particle optics (28 atoms, 108 k-points, 1 k-point for the optics, 55 empty bands, spin-polarised): 95 s on 16 vCPUs (Intel Xeon).", "Together these used 99 vCPU-minutes."]}}